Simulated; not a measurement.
{"formula": "Ba2ZnGe2O7", "space_group": "P-42_1m", "property": "piezoelectric response", "method": {"name": "r²SCAN, from the Berry phases and stresses of strained cells, the Born charges and the vibrations at Γ, at 0 K", "program": "dft", "known_error": "In our tests of r²SCAN on three crystals like wurtzite, d₃₃ was 2 to 20% from the measured one, and a soft crystal's coefficients, or those whose electrons' and atoms' parts largely cancel, can be much further off."}, "notes": ["The coefficients are the independent ones of one domain, in Voigt's notation, with x along a and y in the plane of a and b. e is for a held strain, and d for a free crystal.", "The remaining notes are on the crystal's structure and ground state.", "The gap in r²SCAN is typically 20 to 30% too narrow, by our tests."], "structure": {"cell": {"a": 8.364, "c": 5.575}, "sites": [["Ba", "4e", 0.1652, 0.6652, 0.4923], ["Zn", "2a", 0, 0, 0], ["Ge", "4e", 0.3587, 0.8587, 0.0387], ["O", "2c", 0, 0.5, 0.842], ["O", "4e", 0.3614, 0.8614, 0.7295], ["O", "8f", 0.0798, 0.183, 0.8134]], "relaxed_in": "r²SCAN", "starting_structure": "a calculated one from the Materials Project"}, "values": {"largest_longitudinal_e_C_per_m2": 0.1, "largest_longitudinal_d_pC_per_N": 1.4, "largest_shear_d_pC_per_N": 4.0, "size_of_hydrostatic_d_pC_per_N": 0.0, "largest_longitudinal_g_mV_m_per_N": 17.4, "largest_thickness_coupling_k2_percent": 0.1, "largest_shear_thickness_coupling_k2_percent": 0.7, "largest_clamped_film_e31f_C_per_m2": 0.16, "largest_harvesting_figure_GPa": 0.3, "e_C_per_m2": {"e14": 0.14, "e36": -0.04}, "d_pC_per_N": {"d14": 4.0, "d36": -0.9}, "elastic_constants_GPa": {"C11": 131, "C12": 66.8, "C13": 58.1, "C33": 127, "C44": 35.3, "C66": 41.7}}, "ground_state": {"method": "r²SCAN", "program": "dft", "energy_above_hull_meV_per_atom": 0, "magnetic_order": "none"}, "notes_on_the_results": {"notes": ["The longitudinal e is largest in size along (x, y, z) = (0.58, 0.58, 0.58), at +0.10 C/m². Of that, +0.07 comes from the electrons with the atoms held, and +0.03 from the atoms' shifts.", "A plate's most nearly longitudinal thickness vibration has a coupling k² of up to 0.1%, with the plate's normal along (x, y, z) = (0.56, 0.56, 0.61). Along it, the static permittivity with the cell held is 8.9, and the stiffness against stretching is 133 GPa. A shear thickness vibration's k² is up to 0.7%, with the normal along the lattice's [110].", "In a film that its substrate holds in the plane, the transverse coefficient e₃₁,f, which is the charge on its faces for a stretch in the plane, is up to 0.16 C/m² in size, with the film's normal along (x, y, z) = (0.56, 0.56, 0.61). The harvesting figure e₃₁,f²/ε is up to 0.3 GPa, with the normal along (x, y, z) = (0.55, 0.55, 0.63), where the film's relative permittivity is 8.9.", "In size, the largest longitudinal d is 1.4 pC/N, along (x, y, z) = (0.58, 0.58, 0.58). The largest voltage coefficient g of a plate with electrodes on its faces, which is d over the free crystal's permittivity, both along its normal, is 17.4 mV m/N, along (x, y, z) = (0.56, 0.56, 0.60). The largest shear coefficient of any cut is 4.0 pC/N in size, with the field along a, and the shear in the plane normal to the field. The crystal isn't polar, so an equal pressure on all sides gives no polarisation."]}, "run_times": {"this_property": ["r²SCAN DFPT Γ-point phonons, permittivity and Born charges with their ground state (24 atoms, 24 k-points, 96-point k-mesh for the field's response in a reduced basis): 4.8 min on 16 vCPUs (AMD EPYC).", "r²SCAN single point with Berry-phase polarisation, 5 runs (24 atoms, 45 k-points): 55 to 88 s each on 4 vCPUs (AMD EPYC), summing to 6.1 min.", "Together these used 1.7 vCPU-hours."]}}